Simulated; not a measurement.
{"formula": "ScHfNi2Ga4", "space_group": "Amm2", "property": "optical response and colour of a metal", "method": {"name": "r²SCAN", "program": "dft", "known_error": "In our tests on 21 metals, its reflectance near 633 nm missed the measured one by 4 percentage points in the median, but by 19 to 28 in copper, TiN and AuAl₂, and in an earlier test by 38 in VN."}, "notes": ["The spectrum is that of independent particles, without local fields or spin–orbit coupling. The free electrons' damping isn't calculated, but taken as 0.1 eV. The transitions between bands are smeared by 0.1 eV, and their lifetimes, which would smooth peaks and dips, are left out.", "A reflectance is a flat surface's at normal incidence, and the colour is that of its mirror reflection in daylight. They and ε are means over polarisations. The film is free-standing and has that mean ε, and the sunlight is AM1.5G. The sphere is far smaller than the wavelength, and a value for a range is a mean over photon energy. The dip is the lowest clear local minimum from 390 to 750 nm, and its place is only rough.", "The lowest plasmon is taken as the first energy at which ε₁ rises through zero with an ε₂ under 2, or under 5 if that zero is sharp. The strongest peak of energy loss can lie far higher. Over 8 eV ε₁ often grazes zero, so the plasmon can be many eV wide, and another zero could have counted. Its energy hasn't been tested against measurement."], "values": {"unscreened_plasma_energy_of_free_electrons_eV": 3.59, "least_unscreened_plasma_energy_over_polarisations_eV": 2.15, "polarisation_of_plasmon_and_onset": "along b", "lowest_plasmon_eV": 15.25, "interband_onset_eV": null, "reflectance_percent": {"450 nm": 46, "550 nm": 49, "633 nm": 54, "650 nm": 55}, "permittivity_at_633_nm": {"ε1": 1.1, "ε2": 22}, "dip_in_reflectance": {"wavelength_nm": 400, "reflectance_percent": 44}, "interband_ε2": {"0.5 eV": 22, "0.75 eV": 21, "1 eV": 25, "1.25 eV": 33, "1.5 eV": 31, "2 eV": 21, "3 eV": 14, "5 eV": 13}, "colour_CIELAB": {"L*": 76, "a*": 3, "b*": 4, "C*": 5}, "sunlight_absorbed_by_an_opaque_piece_percent": 46, "daylight_through_a_10_nm_film_percent": 24, "width_of_hyperbolic_range_eV": 0.0, "absorption_of_a_small_sphere_in_water_um2_per_um3": {"400 to 700 nm": 14, "700 to 1350 nm": 4.1}, "mean_interband_ε2_from_800_to_2500_nm": 27}, "structure": {"cell": {"a": 6.32, "b": 4.033, "c": 9.469}, "sites": [["Sc", "2a", 0, 0, 0], ["Hf", "2b", 0.5, 0, 0.1517], ["Ni", "2a", 0, 0, 0.2808], ["Ni", "2b", 0.5, 0, 0.8706], ["Ga", "4c", 0.201, 0, 0.7109], ["Ga", "4c", 0.2994, 0, 0.4401]], "relaxed_in": "r²SCAN", "starting_structure": "a calculated one from the Open Quantum Materials Database"}, "ground_state": {"method": "r²SCAN", "program": "dft", "energy_above_hull_meV_per_atom": 0, "magnetic_order": "none"}, "notes_on_the_results": {"notes": ["The free electrons' plasma energy is 3.59 eV (2.2 along a, 4.2 along b and 4.1 along c). The plasmon is given for light polarised along b, where the crystal conducts best. That polarisation's ε₁ first rises through zero at 0.97 eV, but with an ε₂ of 21 that is too damped to count as a plasmon. The lowest zero that is sharp, or has little loss, is the plasmon at 15.25 eV.", "Up to 8 eV, the mean ε₂ of the transitions between bands has a local peak of 36 at 1.4 eV. For light polarised along b, the ε₂ of the transitions between bands is already over 1 at 0.3 eV, the lowest energy that is looked at, so no onset is given. A clear window, in which it stays under 1 just above the plasmon, is looked for only where the plasmon lies under 5 eV.", "At 633 nm, by axis, ε is 1.1 + 23i along a, 3.2 + 19i along b and −0.93 + 23i along c. Depending on the polarisation, it reflects 55% along a, 50% along b and 57% along c, a contrast of 6 points by the unrounded values.", "The absorption of a small sphere of it in water has no strong, clear peak between 0.5 and 5 eV, but rises to 44 μm² per μm³ by 5 eV. The sphere's plasmon needs ε₁ near −3.5 and a small ε₂.", "From 3.31 eV to 4.50 eV, ε₁ is negative for one polarisation and positive for another, and that is the widest of several such stretches. But to count as hyperbolic it has to be larger in size than ε₂ in both, and no such range is 0.05 eV wide. Within that stretch it comes nearest at 3.56 eV, where ε is −3.0 + 15i along a, 6.6 + 14i along b and 1.3 + 15i along c."]}, "run_times": {"this_property": ["r²SCAN single point with independent-particle optics (8 atoms, 540 k-points, 58 empty bands, k·p interpolation between the k-points): 84 min on 4 vCPUs (AMD EPYC)."]}}